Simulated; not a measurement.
{"series": "Exchange of X in Si(OMe)3X with H2O, in the gas", "what_changes": "the ligand X", "about": "These values are gathered from the members' own records, and the series may have further members that aren't given here. A pair of members is compared in the methods that have both. The methods disagree on it if two put it in opposite orders, each by more than any stated margin, and it's otherwise too close to tell if one is within that margin. Signs are counted likewise. A percentage is null where the mean size is within the margin. Agreement between methods doesn't show that they're right.", "quantities": [{"quantity": "the reaction's enthalpy at 298 K, in kJ/mol", "methods_and_checks": ["Single points, in Gaussian bases, on PBE0-D3(BJ) structures, with shared vibrational and spin–orbit terms. CCSD(T) is in a triple-zeta basis, with MP2's correction to quadruple zeta. A member may never have been made. The check that follows covers only the members that are marked as within it. On 30 measured exchange enthalpies (nearly all the mean, per ligand, of replacing all of a centre's halides, methyls or hydrides with HF or water), ωB97M-V is off by a mean of 5 kJ/mol (11%), and passes the marks that were set beforehand."], "members": [{"member": "SiMe(OMe)3 (X = Me)", "note": "It's within the check.", "ωB97M-V": -110.3, "PBE0-D3(BJ)": -104.1, "r²SCAN-D4": -114.2, "ωB97M(2)": -111.1, "CCSD(T)": -113.5}, {"member": "Si(nPr)(OMe)3 (X = nPr, propyl)", "note": "It's within the check.", "ωB97M-V": -111.1, "PBE0-D3(BJ)": -105.3, "r²SCAN-D4": -115.4, "ωB97M(2)": -111.8, "CCSD(T)": -113.8}, {"member": "SiPh(OMe)3 (X = Ph)", "ωB97M-V": -104.1, "PBE0-D3(BJ)": -97.1, "r²SCAN-D4": -106.5, "ωB97M(2)": -101.8, "CCSD(T)": -103.8}, {"member": "Si(OMe)4 (X = OMe, methoxo)", "ωB97M-V": 3.5, "PBE0-D3(BJ)": 2.4, "r²SCAN-D4": 2.3, "ωB97M(2)": 3.7, "CCSD(T)": 4.6}], "agreement": {"margin": 4.0, "all methods": {"on_each_member's_sign": {"agree": 3, "disagree": 0, "too_close_to_tell": 1}, "on_each_pair's_order": {"agree": 5, "disagree": 0, "too_close_to_tell": 1}}, "PBE0-D3(BJ) against ωB97M-V": {"on_each_member's_sign": {"agree": 3, "disagree": 0, "too_close_to_tell": 1}, "on_each_pair's_order": {"agree": 5, "disagree": 0, "too_close_to_tell": 1}, "mean_difference": 4.47, "mean_absolute_difference_as_percent_of_the_mean_size": 6.1, "mean_absolute_difference_in_changes_between_members_as_percent_of_their_mean_size": 7.1}, "r²SCAN-D4 against ωB97M-V": {"on_each_member's_sign": {"agree": 3, "disagree": 0, "too_close_to_tell": 1}, "on_each_pair's_order": {"agree": 5, "disagree": 0, "too_close_to_tell": 1}, "mean_difference": -2.95, "mean_absolute_difference_as_percent_of_the_mean_size": 3.6, "mean_absolute_difference_in_changes_between_members_as_percent_of_their_mean_size": 3.1}, "ωB97M(2) against ωB97M-V": {"on_each_member's_sign": {"agree": 3, "disagree": 0, "too_close_to_tell": 1}, "on_each_pair's_order": {"agree": 5, "disagree": 0, "too_close_to_tell": 1}, "mean_difference": 0.25, "mean_absolute_difference_as_percent_of_the_mean_size": 1.2, "mean_absolute_difference_in_changes_between_members_as_percent_of_their_mean_size": 2.9}, "CCSD(T) against ωB97M-V": {"on_each_member's_sign": {"agree": 3, "disagree": 0, "too_close_to_tell": 1}, "on_each_pair's_order": {"agree": 5, "disagree": 0, "too_close_to_tell": 1}, "mean_difference": -1.13, "mean_absolute_difference_as_percent_of_the_mean_size": 2.2, "mean_absolute_difference_in_changes_between_members_as_percent_of_their_mean_size": 4.5}}}, {"quantity": "the saddle point's enthalpy over the separate reactants at 298 K, in kJ/mol", "methods_and_checks": ["Single points, in Gaussian bases, on PBE0-D3(BJ) structures, with shared vibrational and spin–orbit terms. CCSD(T) is in a triple-zeta basis, with MP2's correction to quadruple zeta. A member may never have been made. The check that follows covers only the members that are marked as within it. A check on 9 measured activation energies (of β-hydride elimination from alkyls of B, Al and Ga, and of the decay of SiH4, Si2H6 and GeH4) missed its marks, as only 5 gave a saddle in PBE0. With ωB97M-V added for such saddles, 9 of the same cases give one, and ωB97M-V is off by a mean of 10 kJ/mol (6.3%), and most on Si2H6, whose saddle lies under its products. Its changes between like molecules are 83% off, and too few are clear for a verdict. Any complex of the two reactants isn't calculated here. Where a Lewis acid meets a base such as NH3 or H2O, the barrier from their complex can be higher by 100 kJ/mol or more."], "members": [{"member": "SiMe(OMe)3 (X = Me)", "ωB97M-V": 164.3, "PBE0-D3(BJ)": 156.7, "r²SCAN-D4": 146.7, "ωB97M(2)": 171.0, "CCSD(T)": 172.3}, {"member": "Si(nPr)(OMe)3 (X = nPr, propyl)", "ωB97M-V": 162.7, "PBE0-D3(BJ)": 155.1, "r²SCAN-D4": 144.9, "ωB97M(2)": 169.4, "CCSD(T)": 170.3}, {"member": "SiPh(OMe)3 (X = Ph)", "ωB97M-V": 147.6, "PBE0-D3(BJ)": 138.8, "r²SCAN-D4": 124.6, "ωB97M(2)": 152.5, "CCSD(T)": 154.3}, {"member": "Si(OMe)4 (X = OMe, methoxo)", "ωB97M-V": 86.7, "PBE0-D3(BJ)": 82.8, "r²SCAN-D4": 76.7, "ωB97M(2)": 90.7, "CCSD(T)": 93.0}], "agreement": {"margin": 4.0, "all methods": {"on_each_member's_sign": {"agree": 4, "disagree": 0}, "on_each_pair's_order": {"agree": 5, "disagree": 0, "too_close_to_tell": 1}}, "PBE0-D3(BJ) against ωB97M-V": {"on_each_member's_sign": {"agree": 4, "disagree": 0}, "on_each_pair's_order": {"agree": 5, "disagree": 0, "too_close_to_tell": 1}, "mean_difference": -6.98, "mean_absolute_difference_as_percent_of_the_mean_size": 5.0, "mean_absolute_difference_in_changes_between_members_as_percent_of_their_mean_size": 5.9}, "r²SCAN-D4 against ωB97M-V": {"on_each_member's_sign": {"agree": 4, "disagree": 0}, "on_each_pair's_order": {"agree": 5, "disagree": 0, "too_close_to_tell": 1}, "mean_difference": -17.1, "mean_absolute_difference_as_percent_of_the_mean_size": 12.2, "mean_absolute_difference_in_changes_between_members_as_percent_of_their_mean_size": 15.8}, "ωB97M(2) against ωB97M-V": {"on_each_member's_sign": {"agree": 4, "disagree": 0}, "on_each_pair's_order": {"agree": 5, "disagree": 0, "too_close_to_tell": 1}, "mean_difference": 5.58, "mean_absolute_difference_as_percent_of_the_mean_size": 4.0, "mean_absolute_difference_in_changes_between_members_as_percent_of_their_mean_size": 4.0}, "CCSD(T) against ωB97M-V": {"on_each_member's_sign": {"agree": 4, "disagree": 0}, "on_each_pair's_order": {"agree": 5, "disagree": 0, "too_close_to_tell": 1}, "mean_difference": 7.15, "mean_absolute_difference_as_percent_of_the_mean_size": 5.1, "mean_absolute_difference_in_changes_between_members_as_percent_of_their_mean_size": 2.4}}}]}